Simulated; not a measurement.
{"formula": "BaGa2SnSe6", "space_group": "C2/c", "property": "Mössbauer parameters", "of": {"nucleus": "119Sn"}, "method": {"name": "r²SCAN+rVV10", "program": "dft", "known_error": "In our tests its isomer shifts missed 27 measured ones by 0.12 mm/s on average, and its splittings were typically a quarter off, and too large for tin(II)."}, "notes": ["The parameters are for atoms at rest. Velocities are for the γ ray of 23.87 keV. The splitting has the sign of eQVzz, for the excited level's tabulated quadrupole moment Q of −132 mb (Stone, IAEA, INDC(NDS)-0833, 2021).", "The isomer shift is against CaSnO₃ or SnO₂, from the density at the nucleus by a straight line that is fitted to the measured shifts of 27 sites. How well it ranks similar crystals hasn't been tested.", "Spin–orbit coupling is left out, which can move the gradients at and beside Sn. In our tests it moved some heavy elements' by next to nothing, and Bi's in Bi₂Se₃ by over half."], "caution": "The crystal's structure or ground state is in some doubt; see the notes after the results.", "structure": {"cell": {"a": 13.845, "b": 12.475, "c": 7.22, "beta": 113.2}, "sites": [["Ba", "4e", 0, 0.1745, 0.25], ["Ga", "8f", 0.2157, 0.0868, 0.8129], ["Sn", "4e", 0, 0.6598, 0.25], ["Se", "8f", 0.1002, 0.4133, 0.1117], ["Se", "8f", 0.1313, 0.0348, 0.0278], ["Se", "8f", 0.1564, 0.2654, 0.6842]], "relaxed_in": "r²SCAN+rVV10", "starting_structure": "a calculated one from the Alexandria database"}, "values": {"sites": {"Sn": {"isomer_shift_mm_per_s": 1.68, "quadrupole_splitting_mm_per_s": -1.18, "Vzz_1e21_V_per_m2": 14.2, "asymmetry": 0.1, "Vzz_axis": "along b"}}}, "ground_state": {"method": "r²SCAN+rVV10", "program": "dft", "energy_above_hull_meV_per_atom": 91, "magnetic_order": "none"}, "notes_on_the_results": {"notes": ["By Löwdin's projections, Sn's valence shell holds 1.28 s and 2.00 p electrons, of which the p orbital along the axis of Vzz holds 0.62 electrons, and the two across it 0.69 each on average. These counts move charge from anions to cations, so they compare only between sites with like neighbours, and to about 0.03 electron. In our tests an imbalance of under 0.2 electron followed the gradient poorly. In a few test crystals an s electron was worth about +3.6 mm/s of shift, and a p electron −0.4.", "The remaining notes are on the crystal's structure and ground state.", "At its size, the gap in r²SCAN+rVV10 is typically 20 to 40% too narrow, by our tests, and can be under half the real one."]}, "run_times": {"this_property": ["r²SCAN+rVV10 single point with electric field gradients (20 atoms, 75 k-points): 18 s on 16 vCPUs (AMD EPYC).", "r²SCAN+rVV10 single point (20 atoms, 75 k-points): 26 s on 16 vCPUs (AMD EPYC).", "Together these used 12 vCPU-minutes."]}}